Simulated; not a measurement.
{"formula": "Rh2CuSn", "space_group": "Fm-3m", "property": "dilute substitutional solute", "of": {"solute": "Zn"}, "method": {"name": "r²SCAN supercell, relaxed in a fixed cell and corrected for its strain", "program": "dft", "known_error": "In pure non-magnetic metals, plain r²SCAN missed 22 measured heats of solution by 0.13 eV on average and up to 0.5, 32 changes of volume by 0.6 Å³ and up to 3.8, with transition metals' the worst, and 18 bindings with a vacancy by 0.07 eV and up to 0.2, and all three heats at saturation were 0.3 to 0.7 eV too high; no compound was checked."}, "notes": ["One atom of Zn took the place of one of Cu or Sn or Rh in a supercell of 64 atoms that repeats every 10.7 Å, and the atoms were relaxed in the fixed cell. Each of three unlike sites was calculated.", "The values leave out spin–orbit coupling."], "structure": {"cell": {"a": 6.154}, "sites": [["Rh", "8c", 0.25, 0.25, 0.25], ["Cu", "4a", 0, 0, 0], ["Sn", "4b", 0.5, 0.5, 0.5]], "relaxed_in": "r²SCAN", "starting_structure": "a measured one from the Crystallography Open Database"}, "values": {"replaces": "Cu", "heat_of_solution_from_its_element_eV": -1.23, "chemical_potential_of_the_replaced_atom_for_that_heat_from_its_element_eV": -0.35, "heat_of_solution_at_saturation_eV": -0.24, "change_of_volume_Å3_per_solute_atom": 1.2}, "ground_state": {"method": "r²SCAN", "program": "dft", "energy_above_hull_meV_per_atom": 0, "magnetic_order": "none"}, "notes_on_the_results": {"notes": ["Its heat of solution on Cu is −1.23 eV, counted from hcp Zn (space group P6_3/mmc), so dissolving it gives off heat. That is for the growth of the host that favours the solute most, with a chemical potential, counted from the element at 0 K, of −0.35 eV for Cu, in equilibrium with solid Rh₂Sn from the Materials Project. The heat would be −0.54 eV on Sn and 0.23 eV on Rh, in the growth that favours each. So those differences needn't be site preferences. The Zn prefers the site of Cu to that of Sn by 1.05 eV where the host is grown poorest in Cu, the site of Cu to that of Sn by 0.35 eV where it is poorest in Sn, and the site of Cu to that of Rh by 1.11 eV where it is poorest in Rh. At saturation the heat on Cu is −0.24 eV, with chemical potentials, counted from the elements at 0 K, of −1.00 eV for Zn and −0.35 eV for Cu, in equilibrium with solid RhSn (structure by analogy) and solid Rh₃Zn₂Sn (structure by analogy). That heat depends on how stable solid RhSn and solid Rh₃Zn₂Sn really are, for which only a predicted structure was used. With little or no cost even then, it may dissolve far beyond the dilute limit, or form a compound that isn't listed.", "With the Zn on Cu, relaxing moves the nearest atoms: 8 Rh by 0.01 Å inwards; 6 Sn by 0.02 Å outwards. The Zn stays on the site, and as nearest neighbours has 8 Rh at 2.65 Å and 6 Sn at 3.10 Å. By the cell's stress and the host's bulk modulus, each atom of Zn would swell the crystal by 1.2 Å³, or 9% of a mean atom's volume. This state has no moments, and no run started with one on the solute.", "On Sn the Zn would change the volume by −5.8 Å³, and has 8 Rh at 2.63 Å and 6 Cu at 3.05 Å. On Rh it would change the volume by +2.0 Å³, and has 4 Cu at 2.63 Å, 4 Sn at 2.79 Å and 6 Rh at 2.99 Å.", "No site between the atoms was calculated. Each cell was relaxed again after the Zn had been pushed 0.3 Å off its place, so that no symmetry could hold it. That gained no more than 0.02 eV. A lower form may still have been missed. Zero-point motion and the entropy of vibrations are left out."]}, "run_times": {"this_property": ["Choice of a supercell: 2 s on 16 vCPUs (AMD EPYC).", "r²SCAN single point, 3 runs (4 atoms, 3,456 k-points): 8 to 9 s each on 4 vCPUs, summing to 25 s.", "r²SCAN single point, 6 runs (64 atoms): from 28 s (3×3×3 k-mesh, spin-polarised) to 81 s (6×6×6 k-mesh) on 16 vCPUs, summing to 5.0 min.", "r²SCAN relaxation in a fixed cell, 9 runs (64 atoms, 3×3×3 k-mesh): from 15 s (3 steps) to 2.0 min (4 steps) on 16 vCPUs (AMD EPYC), summing to 8.0 min.", "Together these used 3.5 vCPU-hours.", "Its runs, timed or not, include those on the perfect crystal, but not any shared ones behind its elements' energies and its competing phases."]}}